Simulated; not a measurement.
{"material": "amorphous Zn₀.₉Hf₀.₁O₀.₆₇N₀.₂₉ on Si", "family": "amorphous insulators on silicon, germanium and other cubic channels", "design": {"channel": "Si", "host": "Zn", "guest": "Hf", "share": 0.1, "nitrogen": 0.3}, "what": "one cell of amorphous Zn₀.₉Hf₀.₁O₀.₆₇N₀.₂₉", "formula": "Hf7Zn63N20O47", "method": "Quenched from the melt with the learned potential PET-MAD, which also gave the vibrations, and relaxed with its cell in r²SCAN (our DFT code). The gap with vibrations is from one snapshot, so its difference from the gap at rest is noisy. A gap is at Γ. It passes over one filled level for every 20 anions, and up to as many empty ones that are spread over fewer than ten atoms. The optical permittivity is from r²SCAN in VASP.", "check_against_measurements": {"summary": "This method failed its check, against internal photoemission from one group on 12 channels and photoemission from seven groups on silicon. Between channels, a change in the insulator's conduction edge over the channel's valence edge was 0.68 eV off (root mean square), where 0.5 was allowed and predicting no change gives 0.70. A change of insulator was 0.69 eV off for electrons, against 0.64, and 0.87 for holes, against 0.92. Without silica, both were about twice as far off as predicting no change. Against internal photoemission, the conduction edges of insulators other than silica lay 0.5 eV too low on silicon, on average, and 0.5 eV too high on germanium. Barriers for holes were 0.7 eV too high on average, and Al₂O₃'s and HfO₂'s on silicon 0.9 to 2.3 eV too high. Nine of the alloy channels weren't compared, SiGe among them. The channel's gap, which the barrier for electrons subtracts, is unchecked, as are the density, the permittivity and the bonds.", "properties": {}}, "caveats": ["By our own rule, a cell is partly crystallised if its cations' strongest Bragg peak is over half a perfect crystal's. Glassy ones have 0.15 to 0.4 of it, and some lie between.", "The hybrid's gaps of these glasses can miss those of real films by about 2 eV either way. Silica's is 9.9 eV against a measured 8.9 (Afanas'ev and Stesmans, 2000)."], "quench_ps": 15.3, "partly_crystallised": false, "density_g_cm3": 5.791, "optical_permittivity_zz": 4.865, "gap_ev": {"r2scan": 1.277, "hse06": 2.247, "dielectric_dependent_pbe0": 2.603, "dielectric_dependent_pbe0_with_vibrations": 2.526}, "cations": {"Hf": {"anions_around": 5.571, "median_bond_angstrom": 2.084}, "Zn": {"anions_around": 3.444, "median_bond_angstrom": 1.966}}, "largest_force_left_ev_angstrom": 0.045, "structure_from_learned_potential": {"lattice_angstrom": [[12.248, 0.0, 0.0], [0.0, 12.248, 0.0], [0.0, 0.0, 12.248]], "sites_fractional": [["O", 0.4037, 0.6136, 0.7827], ["Zn", 0.4187, 0.4768, 0.8568], ["O", 0.244, 0.0445, 0.5865], ["O", 0.0451, 0.0434, 0.2783], ["Zn", 0.5723, 0.8449, 0.6069], ["O", 0.8993, 0.2894, 0.6899], ["Zn", 0.3149, 0.5829, 0.398], ["Zn", 0.4271, 0.6024, 0.6154], ["Zn", 0.063, 0.3687, 0.7258], ["O", 0.434, 0.8677, 0.2156], ["Zn", 0.808, 0.2917, 0.0946], ["N", 0.5396, 0.9782, 0.6799], ["N", 0.8782, 0.7949, 0.791], ["O", 0.7481, 0.9387, 0.9603], ["Zn", 0.4235, 0.5652, 0.1827], ["O", 0.3129, 0.4926, 0.2709], ["Zn", 0.7102, 0.0973, 0.2507], ["Zn", 0.4524, 0.8102, 0.4314], ["Zn", 0.8165, 0.833, 0.0939], ["O", 0.4106, 0.9651, 0.4613], ["Hf", 0.0517, 0.7645, 0.0615], ["O", 0.3524, 0.342, 0.7847], ["Hf", 0.9804, 0.1382, 0.7082], ["Zn", 0.0192, 0.8789, 0.2934], ["Zn", 0.8427, 0.7735, 0.6482], ["N", 0.6159, 0.8409, 0.4193], ["Zn", 0.3135, 0.3361, 0.2781], ["O", 0.7025, 0.4593, 0.6551], ["Zn", 0.9529, 0.0505, 0.1414], ["O", 0.2145, 0.2182, 0.223], ["N", 0.9651, 0.341, 0.0933], ["N", 0.8223, 0.6567, 0.5462], ["Zn", 0.6988, 0.4722, 0.8168], ["Zn", 0.9624, 0.5949, 0.5459], ["O", 0.4794, 0.8878, 0.9477], ["Zn", 0.5964, 0.2732, 0.9171], ["Zn", 0.3772, 0.9074, 0.0613], ["Zn", 0.0354, 0.7723, 0.7796], ["Zn", 0.348, 0.1335, 0.9554], ["Zn", 0.0806, 0.9868, 0.9419], ["Zn", 0.0031, 0.9085, 0.5459], ["Zn", 0.8228, 0.9373, 0.8176], ["O", 0.6089, 0.2273, 0.7592], ["Zn", 0.3988, 0.3742, 0.4951], ["Zn", 0.2535, 0.2124, 0.7826], ["Zn", 0.7468, 0.0875, 0.9935], ["O", 0.9581, 0.8895, 0.1346], ["Zn", 0.6585, 0.3922, 0.5223], ["O", 0.6435, 0.6754, 0.9158], ["O", 0.0948, 0.8347, 0.9193], ["N", 0.5558, 0.0929, 0.2803], ["Zn", 0.9641, 0.3601, 0.4996], ["O", 0.0749, 0.0212, 0.7838], ["O", 0.2576, 0.2951, 0.4329], ["O", 0.2181, 0.232, 0.9437], ["Zn", 0.4255, 0.005, 0.3056], ["N", 0.5715, 0.5268, 0.1588], ["Zn", 0.2715, 0.6976, 0.7804], ["Zn", 0.6504, 0.0785, 0.7227], ["Zn", 0.5395, 0.222, 0.3647], ["Zn", 0.4475, 0.9358, 0.8038], ["Zn", 0.9977, 0.4962, 0.1037], ["O", 0.7254, 0.6183, 0.3353], ["Zn", 0.8061, 0.4842, 0.3215], ["O", 0.1296, 0.641, 0.7708], ["O", 0.1137, 0.8398, 0.6451], ["O", 0.4578, 0.3023, 0.2133], ["O", 0.2657, 0.9772, 0.2968], ["Zn", 0.244, 0.2056, 0.561], ["O", 0.3488, 0.0678, 0.0996], ["Zn", 0.6602, 0.6502, 0.1948], ["O", 0.112, 0.7441, 0.2272], ["Zn", 0.951, 0.1026, 0.3941], ["Zn", 0.0214, 0.6428, 0.3178], ["O", 0.3197, 0.8425, 0.7554], ["N", 0.981, 0.2625, 0.3805], ["N", 0.0248, 0.4601, 0.6037], ["Zn", 0.471, 0.2694, 0.7146], ["O", 0.5726, 0.4402, 0.894], ["Hf", 0.2112, 0.9574, 0.7178], ["O", 0.8409, 0.5286, 0.8235], ["Zn", 0.1797, 0.7564, 0.4943], ["O", 0.9832, 0.0711, 0.5545], ["N", 0.7767, 0.0988, 0.4115], ["N", 0.7411, 0.2392, 0.9609], ["O", 0.9649, 0.1936, 0.8669], ["O", 0.806, 0.3941, 0.4586], ["N", 0.3274, 0.5107, 0.5417], ["Zn", 0.8034, 0.2312, 0.8162], ["O", 0.0935, 0.6278, 0.4638], ["Zn", 0.6169, 0.8315, 0.9967], ["O", 0.4059, 0.2142, 0.5837], ["Zn", 0.2484, 0.386, 0.9215], ["N", 0.094, 0.5989, 0.0399], ["Zn", 0.0835, 0.5553, 0.8905], ["Zn", 0.5877, 0.4077, 0.2651], ["Zn", 0.243, 0.572, 0.0695], ["O", 0.3152, 0.0631, 0.8144], ["N", 0.8116, 0.0716, 0.7276], ["O", 0.8996, 0.712, 0.0238], ["Hf", 0.7786, 0.7508, 0.4156], ["O", 0.9545, 0.5098, 0.2641], ["O", 0.4727, 0.2233, 0.0003], ["O", 0.2159, 0.8931, 0.1057], ["O", 0.8124, 0.1147, 0.1435], ["N", 0.3143, 0.7431, 0.4023], ["Zn", 0.5506, 0.6837, 0.7933], ["Zn", 0.5859, 0.8478, 0.2542], ["O", 0.9126, 0.7662, 0.334], ["Hf", 0.2725, 0.7993, 0.2399], ["O", 0.1327, 0.2287, 0.6801], ["Zn", 0.4842, 0.1533, 0.1463], ["O", 0.0945, 0.3967, 0.8756], ["Hf", 0.0546, 0.2473, 0.9836], ["Zn", 0.686, 0.6089, 0.6056], ["Zn", 0.8131, 0.0433, 0.5653], ["N", 0.6741, 0.7958, 0.1415], ["N", 0.0755, 0.0935, 0.0505], ["N", 0.5446, 0.3623, 0.4236], ["Zn", 0.1318, 0.2439, 0.3546], ["Zn", 0.4231, 0.3613, 0.0718], ["Zn", 0.9705, 0.3385, 0.2467], ["N", 0.3467, 0.4744, 0.003], ["Zn", 0.6618, 0.9894, 0.4168], ["N", 0.5583, 0.6916, 0.6343], ["Zn", 0.4408, 0.0588, 0.5839], ["Zn", 0.5943, 0.5534, 0.0083], ["Zn", 0.8688, 0.4502, 0.6863], ["O", 0.8414, 0.8854, 0.5288], ["Hf", 0.1934, 0.0628, 0.1723], ["Zn", 0.7903, 0.2571, 0.3781], ["O", 0.3295, 0.6846, 0.1418], ["Zn", 0.2425, 0.9653, 0.4504], ["Zn", 0.8265, 0.6769, 0.886], ["Zn", 0.1733, 0.5084, 0.5666], ["O", 0.7451, 0.3426, 0.2432], ["O", 0.1058, 0.8832, 0.4303]]}, "structure_after_r2scan": {"lattice_angstrom": [[11.924, -0.174, -0.064], [-0.174, 12.251, -0.153], [-0.064, -0.153, 12.568]], "sites_fractional": [["O", 0.3949, 0.6119, 0.7889], ["Zn", 0.42, 0.4744, 0.8565], ["O", 0.253, 0.0405, 0.5881], ["O", 0.043, 0.0446, 0.2766], ["Zn", 0.5506, 0.8442, 0.6462], ["O", 0.9016, 0.2911, 0.7018], ["Zn", 0.3153, 0.5866, 0.403], ["Zn", 0.4223, 0.6023, 0.6262], ["Zn", 0.0673, 0.3686, 0.7248], ["O", 0.4343, 0.8713, 0.2089], ["Zn", 0.8106, 0.294, 0.0995], ["N", 0.5261, 0.9852, 0.6911], ["N", 0.8697, 0.7987, 0.7859], ["O", 0.7234, 0.9532, 0.9369], ["Zn", 0.4196, 0.5568, 0.1869], ["O", 0.3159, 0.4889, 0.2833], ["Zn", 0.7113, 0.1004, 0.248], ["Zn", 0.4613, 0.813, 0.4341], ["Zn", 0.8254, 0.8075, 0.1239], ["O", 0.4211, 0.9705, 0.4575], ["Hf", 0.0617, 0.7681, 0.0575], ["O", 0.3564, 0.3422, 0.7822], ["Hf", 0.9764, 0.1362, 0.7083], ["Zn", 0.0225, 0.8781, 0.2921], ["Zn", 0.8415, 0.7798, 0.6425], ["N", 0.6199, 0.8362, 0.4003], ["Zn", 0.315, 0.3336, 0.2823], ["O", 0.7077, 0.4666, 0.6614], ["Zn", 0.9494, 0.0458, 0.1373], ["O", 0.2181, 0.212, 0.2235], ["N", 0.9751, 0.3395, 0.0962], ["N", 0.8214, 0.6572, 0.5426], ["Zn", 0.7135, 0.4792, 0.8224], ["Zn", 0.9631, 0.594, 0.5466], ["O", 0.474, 0.8748, 0.9477], ["Zn", 0.5958, 0.2792, 0.9185], ["Zn", 0.3748, 0.9027, 0.0602], ["Zn", 0.0294, 0.7704, 0.779], ["Zn", 0.3427, 0.136, 0.9599], ["Zn", 0.0778, 0.989, 0.931], ["Zn", 0.0041, 0.9142, 0.5428], ["Zn", 0.8127, 0.9401, 0.8093], ["O", 0.6157, 0.2327, 0.7649], ["Zn", 0.4014, 0.3741, 0.4933], ["Zn", 0.256, 0.2135, 0.7874], ["Zn", 0.7412, 0.0955, 0.9869], ["O", 0.9633, 0.886, 0.1383], ["Zn", 0.664, 0.4005, 0.5245], ["O", 0.6492, 0.67, 0.9164], ["O", 0.0958, 0.8359, 0.9156], ["N", 0.5543, 0.1002, 0.2753], ["Zn", 0.9747, 0.3619, 0.4932], ["O", 0.0717, 0.0168, 0.7764], ["O", 0.2595, 0.2845, 0.4345], ["O", 0.2182, 0.2378, 0.9428], ["Zn", 0.4295, 0.0045, 0.305], ["N", 0.5694, 0.5158, 0.1534], ["Zn", 0.2597, 0.6954, 0.7888], ["Zn", 0.6493, 0.0828, 0.7263], ["Zn", 0.543, 0.2243, 0.3656], ["Zn", 0.4407, 0.9424, 0.8175], ["Zn", 0.0092, 0.4963, 0.1042], ["O", 0.7217, 0.6122, 0.3328], ["Zn", 0.8094, 0.4828, 0.3227], ["O", 0.1139, 0.6367, 0.7754], ["O", 0.11, 0.8365, 0.6381], ["O", 0.4563, 0.3046, 0.2111], ["O", 0.2653, 0.9748, 0.295], ["Zn", 0.2464, 0.2061, 0.5658], ["O", 0.3464, 0.0638, 0.0948], ["Zn", 0.659, 0.6432, 0.1942], ["O", 0.1117, 0.741, 0.2274], ["Zn", 0.9508, 0.1, 0.3943], ["Zn", 0.023, 0.6436, 0.3181], ["O", 0.3157, 0.8384, 0.7549], ["N", 0.9804, 0.2627, 0.3761], ["N", 0.0263, 0.459, 0.6045], ["Zn", 0.4785, 0.2751, 0.7124], ["O", 0.5804, 0.4433, 0.8908], ["Hf", 0.2118, 0.9544, 0.7145], ["O", 0.8656, 0.5321, 0.8264], ["Zn", 0.1782, 0.76, 0.4953], ["O", 0.9847, 0.0758, 0.5524], ["N", 0.7771, 0.0992, 0.4091], ["N", 0.7449, 0.2486, 0.9638], ["O", 0.9619, 0.1801, 0.868], ["O", 0.8118, 0.3984, 0.4588], ["N", 0.3298, 0.5109, 0.5402], ["Zn", 0.8081, 0.2456, 0.8238], ["O", 0.0934, 0.6257, 0.4613], ["Zn", 0.6239, 0.8374, 0.9953], ["O", 0.4133, 0.2184, 0.5832], ["Zn", 0.2371, 0.397, 0.9243], ["N", 0.0926, 0.6023, 0.0276], ["Zn", 0.0344, 0.551, 0.8846], ["Zn", 0.5894, 0.4053, 0.2643], ["Zn", 0.2466, 0.5811, 0.0516], ["O", 0.31, 0.062, 0.8206], ["N", 0.8102, 0.0682, 0.7165], ["O", 0.9008, 0.7138, 0.0207], ["Hf", 0.7756, 0.7485, 0.4144], ["O", 0.9582, 0.5085, 0.2599], ["O", 0.4742, 0.2255, 0.0038], ["O", 0.2124, 0.8813, 0.1066], ["O", 0.8083, 0.1117, 0.1369], ["N", 0.3162, 0.7467, 0.4034], ["Zn", 0.543, 0.6838, 0.8062], ["Zn", 0.5866, 0.8411, 0.2457], ["O", 0.906, 0.7664, 0.3252], ["Hf", 0.276, 0.7953, 0.2432], ["O", 0.1367, 0.2284, 0.6817], ["Zn", 0.4809, 0.1568, 0.1464], ["O", 0.0847, 0.3934, 0.8747], ["Hf", 0.0532, 0.2416, 0.9836], ["Zn", 0.6868, 0.6164, 0.6142], ["Zn", 0.8089, 0.0439, 0.5597], ["N", 0.6716, 0.7861, 0.1337], ["N", 0.0766, 0.0886, 0.0479], ["N", 0.5494, 0.366, 0.4226], ["Zn", 0.1329, 0.2298, 0.3523], ["Zn", 0.4292, 0.366, 0.073], ["Zn", 0.9799, 0.3397, 0.2464], ["N", 0.3518, 0.4757, 0.0015], ["Zn", 0.6623, 0.9857, 0.409], ["N", 0.5561, 0.6939, 0.6494], ["Zn", 0.4374, 0.0605, 0.5861], ["Zn", 0.5936, 0.5527, 0.0092], ["Zn", 0.8737, 0.451, 0.6821], ["O", 0.8396, 0.885, 0.5242], ["Hf", 0.1923, 0.0576, 0.1721], ["Zn", 0.7954, 0.2583, 0.3785], ["O", 0.332, 0.6789, 0.1484], ["Zn", 0.2489, 0.9665, 0.4476], ["Zn", 0.8217, 0.6901, 0.8874], ["Zn", 0.1755, 0.5063, 0.5677], ["O", 0.7479, 0.3389, 0.2453], ["O", 0.1058, 0.8856, 0.4288]]}, "run_times": ["r²SCAN and HSE06 on the channel's crystal in our DFT code (8 atoms): 26 s on 16 vCPUs (Intel Xeon).", "melt, quench and vibrations of the glass with PET-MAD, 6 runs (137 atoms): 4,224 to 4,928 s each on 4 vCPUs (AMD EPYC).", "r²SCAN relaxation of the glass in our DFT code, 6 runs (137 atoms): 368 to 1,154 s each on 16 vCPUs (AMD EPYC, Intel Xeon).", "levels of the glass in our DFT code, once with HSE06 and twice with dielectric-dependent PBE0, 6 runs (137 atoms): 830 to 1,463 s each on 16 vCPUs (AMD EPYC, Intel Xeon).", "melt and quench of the insulator on the channel with PET-MAD, 10 runs (260 atoms): 600 to 1,435 s each on 16 vCPUs (AMD EPYC, Intel Xeon).", "r²SCAN relaxation of the stack in our DFT code, 10 runs (260 atoms): 284 to 438 s each on 16 vCPUs (AMD EPYC, Intel Xeon)."]}